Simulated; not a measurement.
{"material": "Ni₄B₃ on H-terminated diamond(001)", "family": "contacts to diamond", "design": {"semiconductor": "diamond", "face": "(001)", "contact": "Ni4B3", "termination": "H"}, "name": "Ni₄B₃ on H-terminated diamond(001)", "semiconductor": "diamond", "semiconductor_face": "(001)", "contact": "Ni4B3", "contact_structure": "relaxed from COD 1510942", "contact_space_group": "C2/c", "spin": "none, so any magnetic order is left out", "terminating_element": "H", "segregated_element": null, "method": "Periodic cells of alternating semiconductor and contact, each with two interfaces and its own orientation of the contact, which takes the strain. The learned potential PET-MAD chose each cell's endings and arrangement. Our DFT code then relaxed all but the semiconductor's middle in r²SCAN (PAW, 480 eV). A barrier joins r²SCAN's Fermi level to the bulk's HSE06 band edges through the electrostatic potential in that middle, with spin–orbit coupling in the valence edge. It and the interface energy are means of the cell's two interfaces. The interface energy is against the bulk semiconductor and the strained contact, whose strain energy is the learned potential's, at the chemical potentials given, which are in the middle of any range that is left free, and against the pure element for any added atoms. That with no reservoir has each cell at the potentials that favour it least, of those that the two crystals allow. A relaxation has settled once its forces are under 0.12 eV/Å and the next step promises under 0.03 eV, or once they are under 0.35 eV/Å and two steps have gained under 0.03 eV.", "check_against_measurements": {"summary": "This method failed its comparison with measurements on such contacts. Against published hole barriers of 38 contacts on bare or terminated diamond, it was 0.62 eV off (root mean square), and 0.31 eV too high on average. The difference between two contacts or terminations was 0.66 eV off, which ties with the 0.67 eV of predicting none. Compounds and interface energies are unchecked. That comparison came before terminated faces were made to keep their order, and a rerun of most of those cases was no better. The calculated gap is 5.30 eV, against a measured 5.47 (as quoted by Baumann and Nemanich, Journal of Applied Physics 83, 2072, 1998). So these values are this method's, and aren't known to be a real contact's.", "properties": {}}, "notes": ["with one cell, the barrier is that of the arrangement found, and another search could give a different one", "every interface is clean and at 0 K; the search lets the outer 3 to 4 Å of each crystal mix, which for a reactive metal can take up most or all of the contact, as that may be only 11 Å thick", "the search is short and can miss the lowest arrangement, and the barriers have no image lowering or band bending", "the k-mesh is shifted to leave out the zone's centre, so states at a band's very edge aren't sampled; a negative barrier means that the Fermi level lies in the band, and its size is rough", "VASP supplied the band edges' small steps from the k-mesh to the true extrema, and the spin–orbit shift", "each face has one terminating atom for each of its outer atoms, and the search favoured arrangements that keep that layer on it under the contact"], "caution": "Some of these results are doubtful; see the notes after them.", "electron_barrier_eV": 4.94, "hole_barrier_eV": 0.36, "hse06_band_gap_eV": 5.3, "interface_energy_J_per_m2": 2.23, "interface_energy_with_no_reservoir_J_per_m2": 2.31, "values_are": "means over the cells", "cells_without_a_result": 0, "barrier_standard_error_eV": 0.14, "barrier_standard_error_is": "from the 0.14 eV by which such a contact's cells usually scatter", "chemical_potentials_against_the_elements_eV": {"C": 0.0, "Ni": -0.24, "B": -0.33}, "cells": [{"contact_face": "(001)", "contact_strains_percent": [6.5, 3.7], "area_angstrom2": 50.7, "formula": "C160H16B33Ni42", "electron_barrier_eV": 4.94, "hole_barrier_eV": 0.36, "interface_energy_J_per_m2": 2.23, "rough_electron_barriers_at_the_semiconductors_upper_and_lower_faces_from_the_field_in_its_middle_eV": [4.88, 5.0], "k_mesh": [6, 4, 1], "largest_force_eV_per_angstrom": 0.208, "relaxation_settled": true, "thickest_mixed_layer_angstrom": 0.0, "contact_atoms": 75, "contact_atoms_over_3.6_angstrom_from_the_semiconductors": 75, "structure_from_the_learned_potential": {"lattice_angstrom": [[-5.035, 0.0, 0.0], [-2.518, -10.071, 0.0], [0.047, -0.649, 35.333]], "species": ["Ni", "Ni", "Ni", "B", "B", "B", "Ni", "Ni", "Ni", "Ni", "Ni", "Ni", "B", "B", "B", "Ni", "Ni", "Ni", "B", "B", "B", "H", "H", "H", "H", "H", "H", "H", "H", "C", "C", "C", "C", "C", "C", "C", "C", "C", "C", "C", "C", "C", "C", "C", "C", "C", "C", "C", "C", "C", "C", "C", "C", "C", "C", "C", "C", "C", "C", "C", "C", "C", "C", "C", "C", "C", "C", "C", "C", "C", "C", "C", "C", "C", "C", "C", "C", "C", "C", "C", "C", "C", "C", "C", "C", "C", "C", "C", "C", "C", "C", "C", "C", "C", "C", "C", "C", "C", "C", "C", "C", "C", "C", "C", "C", "C", "C", "C", "C", "C", "C", "C", "C", "C", "C", "C", "C", "C", "C", "C", "C", "C", "C", "C", "C", "C", "C", "C", "C", "C", "C", "C", "C", "C", "C", "C", "C", "C", "C", "C", "C", "C", "C", "C", "C", "C", "C", "C", "C", "C", "C", "C", "C", "C", "C", "C", "C", "C", "C", "C", "C", "C", "C", "C", "C", "C", "C", "C", "C", "C", "C", "C", "C", "C", "C", "C", "C", "C", "C", "C", "C", "C", "C", "C", "C", "C", "C", "C", "C", "H", "H", "H", "H", "H", "H", "H", "H", "B", "B", "B", "Ni", "Ni", "Ni", "B", "B", "B", "Ni", "Ni", "Ni", "Ni", "Ni", "Ni", "B", "B", "B", "Ni", "Ni", "Ni", "B", "B", "B", "Ni", "Ni", "Ni", "Ni", "Ni", "Ni", "B", "B", "B", "Ni", "Ni", "Ni", "B", "B", "B", "Ni", "Ni", "Ni", "B", "B", "B", "Ni", "Ni", "Ni", "Ni", "Ni", "Ni", "B", "B", "B"], "cartesian_positions_angstrom": [[-4.308, -5.193, -13.82], [-1.79, -1.835, -13.821], [-6.824, -8.548, -13.818], [-5.016, -7.156, -13.581], [-5.014, -0.441, -13.583], [-2.497, -3.798, -13.581], [-4.219, -9.229, -13.404], [-1.701, -5.872, -13.403], [-4.218, -2.512, -13.402], [-5.944, -3.812, -11.98], [-3.428, -7.169, -11.975], [-3.424, -0.454, -11.967], [-2.587, -9.207, -11.961], [-5.104, -5.845, -11.956], [-2.583, -2.492, -11.961], [-5.876, -7.804, -11.732], [-0.837, -1.097, -11.737], [-3.357, -4.454, -11.737], [-4.329, -9.171, -11.468], [-1.811, -5.812, -11.467], [-4.322, -2.45, -11.465], [-1.267, -5.008, -8.939], [-3.776, -2.552, -8.938], [-1.256, -2.544, -8.952], [-3.773, -5.013, -8.949], [-3.782, -10.046, -8.945], [-6.294, -10.047, -8.948], [-3.777, -7.583, -8.941], [-6.299, -7.57, -8.948], [-1.26, -4.581, -7.934], [-3.775, -4.589, -7.942], [-3.778, -2.977, -7.931], [-1.26, -2.966, -7.945], [-3.779, -9.623, -7.938], [-6.294, -9.62, -7.942], [-6.295, -8.001, -7.943], [-3.776, -8.006, -7.934], [-2.518, -4.943, -7.128], [-5.033, -4.942, -7.13], [-5.04, -2.615, -7.13], [-2.517, -2.614, -7.129], [-5.039, -7.65, -7.128], [-2.517, -7.647, -7.127], [-2.516, -9.981, -7.129], [-5.036, -9.978, -7.126], [-5.037, -6.297, -6.317], [-5.037, -1.263, -6.314], [-2.522, -1.262, -6.314], [-2.517, -6.296, -6.315], [-2.515, -3.779, -6.14], [-5.032, -3.777, -6.143], [-2.521, -8.815, -6.142], [-5.034, -8.812, -6.144], [-3.78, -1.259, -5.384], [-6.295, -6.298, -5.385], [-3.777, -6.294, -5.388], [-1.26, -1.262, -5.386], [-3.776, -3.778, -5.296], [-1.255, -3.775, -5.298], [-3.779, -8.81, -5.292], [-6.294, -8.81, -5.294], [-1.259, -2.512, -4.446], [-3.776, -5.043, -4.448], [-3.774, -2.511, -4.449], [-3.777, -0.008, -4.448], [-6.293, -5.042, -4.448], [-1.26, -0.007, -4.449], [-3.776, -7.545, -4.449], [-6.295, -7.547, -4.444], [-5.036, -10.071, -3.561], [-5.036, -7.553, -3.561], [-5.036, -5.036, -3.561], [-2.518, -10.071, -3.561], [-2.518, -7.553, -3.561], [-2.518, -5.036, -3.561], [-2.518, -2.518, -3.561], [-5.036, -2.518, -3.561], [-5.036, -8.812, -2.67], [-5.036, -6.294, -2.67], [-5.036, -3.777, -2.67], [-2.518, -8.812, -2.67], [-2.518, -6.294, -2.67], [-2.518, -3.777, -2.67], [-2.518, -1.259, -2.67], [-5.036, -1.259, -2.67], [-1.259, -1.259, -1.78], [-3.777, -8.812, -1.78], [-3.777, -6.294, -1.78], [-3.777, -1.259, -1.78], [-6.294, -8.812, -1.78], [-6.294, -6.294, -1.78], [-1.259, -3.777, -1.78], [-3.777, -3.777, -1.78], [-3.777, -10.071, -0.89], [-3.777, -7.553, -0.89], [-3.777, -5.036, -0.89], [-3.777, 0.0, -0.89], [-6.294, -7.553, -0.89], [-6.294, -5.036, -0.89], [-1.259, -2.518, -0.89], [-3.777, -2.518, -0.89], [-5.036, -2.518, 0.0], [-2.518, -10.071, 0.0], [-2.518, -7.553, 0.0], [-2.518, -2.518, 0.0], [-5.036, -10.071, 0.0], [-5.036, -7.553, 0.0], [-5.036, -5.036, 0.0], [-2.518, -5.036, 0.0], [-5.036, -1.259, 0.89], [-2.518, -8.812, 0.89], [-2.518, -6.294, 0.89], [-2.518, -1.259, 0.89], [-5.036, -8.812, 0.89], [-5.036, -6.294, 0.89], [-5.036, -3.777, 0.89], [-2.518, -3.777, 0.89], [-3.777, -3.777, 1.78], [-3.777, -1.259, 1.78], [-6.294, -8.812, 1.78], [-1.259, -3.777, 1.78], [-1.259, -1.259, 1.78], [-3.777, -8.812, 1.78], [-3.777, -6.294, 1.78], [-6.294, -6.294, 1.78], [-3.777, -2.518, 2.67], [-6.294, -10.071, 2.67], [-6.294, -7.553, 2.67], [-1.259, -2.518, 2.67], [-3.777, -10.071, 2.67], [-3.777, -7.553, 2.67], [-3.777, -5.036, 2.67], [-1.259, -5.036, 2.67], [-2.518, -5.036, 3.561], [-2.518, -2.518, 3.561], [-5.036, -10.071, 3.561], [-5.036, -5.036, 3.561], [-5.036, -2.518, 3.561], [-2.518, -10.071, 3.561], [-2.518, -7.553, 3.561], [-5.036, -7.553, 3.561], [-2.514, -1.245, 4.449], [-5.033, -8.826, 4.449], [-2.515, -3.79, 4.452], [-2.518, -8.826, 4.451], [-5.034, -3.79, 4.451], [-2.514, -6.281, 4.451], [-5.032, -1.246, 4.451], [-5.032, -6.281, 4.45], [-1.256, -1.245, 5.34], [-3.776, -3.793, 5.339], [-6.292, -8.824, 5.337], [-3.777, -8.828, 5.342], [-3.774, -6.28, 5.341], [-3.772, -1.244, 5.339], [-6.29, -6.281, 5.342], [-1.257, -3.79, 5.342], [-3.772, -7.553, 6.176], [-6.292, -7.554, 6.179], [-3.778, -2.518, 6.176], [-1.26, -2.516, 6.18], [-6.291, -10.069, 6.277], [-1.255, -0.003, 6.284], [-3.775, -5.036, 6.283], [-1.255, -5.037, 6.283], [-2.515, -7.552, 7.027], [-2.52, -2.515, 7.027], [-5.032, -7.552, 7.026], [-5.036, -2.52, 7.028], [-2.518, 0.001, 7.207], [0.008, -0.002, 7.208], [-5.033, -5.036, 7.209], [-2.516, -5.035, 7.209], [-5.032, -8.715, 8.017], [-2.514, -3.677, 8.018], [-2.513, -1.354, 8.017], [-5.03, -6.39, 8.017], [-2.516, -6.39, 8.019], [-2.512, -8.715, 8.018], [-5.036, -1.356, 8.019], [-5.035, -3.682, 8.017], [-3.774, -1.709, 8.824], [-3.775, -6.741, 8.834], [-3.772, -8.357, 8.828], [-6.29, -6.747, 8.825], [-1.254, -3.326, 8.834], [-6.288, -8.361, 8.831], [-1.258, -1.71, 8.834], [-3.776, -3.323, 8.826], [-3.77, -1.28, 9.829], [-6.292, -6.316, 9.829], [-3.769, -8.787, 9.834], [-3.772, -6.315, 9.84], [-6.291, -8.782, 9.838], [-1.248, -3.748, 9.841], [-3.783, -3.75, 9.832], [-1.259, -1.292, 9.845], [-4.282, -4.261, 12.38], [-1.765, -0.899, 12.38], [-6.804, -7.614, 12.387], [-5.828, -5.613, 12.646], [-3.312, -8.973, 12.648], [-3.307, -2.254, 12.654], [-2.539, -4.219, 12.87], [-5.058, -0.864, 12.874], [-5.06, -7.575, 12.88], [-3.379, -6.254, 12.892], [-5.899, -9.61, 12.898], [-0.86, -2.898, 12.898], [-4.17, -4.194, 14.316], [-1.653, -0.833, 14.318], [-6.689, -7.546, 14.322], [-2.447, -2.908, 14.495], [-4.965, -6.266, 14.495], [-2.449, -9.622, 14.496], [-1.739, -4.871, 14.732], [-4.256, -8.229, 14.734], [-4.258, -1.513, 14.735], [-2.56, -8.368, 15.897], [-2.56, -1.653, 15.896], [-5.077, -5.011, 15.895], [-3.415, -6.306, 16.113], [-5.933, -9.663, 16.114], [-0.897, -2.949, 16.112], [-5.853, -6.922, 16.54], [-0.818, -0.209, 16.537], [-3.336, -3.565, 16.535], [-1.724, -4.907, 16.723], [-4.242, -8.264, 16.725], [-4.242, -1.55, 16.725], [-2.546, -8.303, 17.887], [-2.546, -1.59, 17.887], [-5.063, -4.945, 17.886], [-4.302, -7.034, 18.123], [-4.302, -0.32, 18.123], [-1.785, -3.677, 18.122], [-2.547, -5.76, 18.36], [-5.065, -9.118, 18.361], [-5.064, -2.404, 18.36], [-6.761, -9.161, 19.522], [-1.725, -2.448, 19.521], [-4.243, -5.804, 19.522], [-5.856, -7.142, 19.712], [-0.82, -0.429, 19.711], [-3.338, -3.785, 19.713], [-3.419, -7.762, 20.132], [-3.418, -1.048, 20.132], [-5.936, -4.406, 20.132], [-2.563, -5.702, 20.352], [-5.081, -9.058, 20.351], [-5.08, -2.345, 20.351]]}, "structure_relaxed_in_r2scan": {"lattice_angstrom": [[-5.035, 0.0, 0.0], [-2.518, -10.071, 0.0], [0.037, -0.645, 35.515]], "species": ["Ni", "Ni", "Ni", "B", "B", "B", "Ni", "Ni", "Ni", "Ni", "Ni", "Ni", "B", "B", "B", "Ni", "Ni", "Ni", "B", "B", "B", "H", "H", "H", "H", "H", "H", "H", "H", "C", "C", "C", "C", "C", "C", "C", "C", "C", "C", "C", "C", "C", "C", "C", "C", "C", "C", "C", "C", "C", "C", "C", "C", "C", "C", "C", "C", "C", "C", "C", "C", "C", "C", "C", "C", "C", "C", "C", "C", "C", "C", "C", "C", "C", "C", "C", "C", "C", "C", "C", "C", "C", "C", "C", "C", "C", "C", "C", "C", "C", "C", "C", "C", "C", "C", "C", "C", "C", "C", "C", "C", "C", "C", "C", "C", "C", "C", "C", "C", "C", "C", "C", "C", "C", "C", "C", "C", "C", "C", "C", "C", "C", "C", "C", "C", "C", "C", "C", "C", "C", "C", "C", "C", "C", "C", "C", "C", "C", "C", "C", "C", "C", "C", "C", "C", "C", "C", "C", "C", "C", "C", "C", "C", "C", "C", "C", "C", "C", "C", "C", "C", "C", "C", "C", "C", "C", "C", "C", "C", "C", "C", "C", "C", "C", "C", "C", "C", "C", "C", "C", "C", "C", "C", "C", "C", "C", "C", "C", "C", "H", "H", "H", "H", "H", "H", "H", "H", "B", "B", "B", "Ni", "Ni", "Ni", "B", "B", "B", "Ni", "Ni", "Ni", "Ni", "Ni", "Ni", "B", "B", "B", "Ni", "Ni", "Ni", "B", "B", "B", "Ni", "Ni", "Ni", "Ni", "Ni", "Ni", "B", "B", "B", "Ni", "Ni", "Ni", "B", "B", "B", "Ni", "Ni", "Ni", "B", "B", "B", "Ni", "Ni", "Ni", "Ni", "Ni", "Ni", "B", "B", "B"], "cartesian_positions_angstrom": [[-4.303, -5.183, -13.949], [-1.785, -1.826, -13.95], [-6.819, -8.538, -13.949], [-5.035, -7.166, -13.712], [-5.034, -0.452, -13.714], [-2.516, -3.81, -13.712], [-4.225, -9.244, -13.554], [-1.708, -5.887, -13.552], [-4.226, -2.533, -13.553], [-5.959, -3.819, -12.144], [-3.443, -7.179, -12.14], [-3.441, -0.462, -12.14], [-2.588, -9.21, -12.121], [-5.106, -5.854, -12.118], [-2.588, -2.497, -12.119], [-5.884, -7.789, -11.868], [-0.847, -1.073, -11.873], [-3.364, -4.434, -11.87], [-4.336, -9.158, -11.635], [-1.816, -5.802, -11.631], [-4.333, -2.437, -11.632], [-1.268, -5.007, -8.946], [-3.775, -2.535, -8.946], [-1.26, -2.546, -8.952], [-3.777, -5.005, -8.951], [-3.773, -10.05, -8.956], [-6.298, -10.049, -8.955], [-3.776, -7.587, -8.954], [-6.304, -7.585, -8.953], [-1.262, -4.586, -7.938], [-3.776, -4.585, -7.94], [-3.779, -2.961, -7.94], [-1.263, -2.964, -7.942], [-3.774, -9.627, -7.948], [-6.293, -9.627, -7.946], [-6.299, -8.003, -7.941], [-3.779, -8.007, -7.945], [-2.52, -4.946, -7.127], [-5.036, -4.944, -7.13], [-5.04, -2.606, -7.131], [-2.52, -2.606, -7.129], [-5.036, -7.646, -7.134], [-2.523, -7.644, -7.135], [-2.518, -9.983, -7.132], [-5.033, -9.982, -7.134], [-5.041, -6.296, -6.325], [-5.037, -1.26, -6.322], [-2.524, -1.257, -6.322], [-2.518, -6.297, -6.322], [-2.519, -3.774, -6.138], [-5.037, -3.775, -6.141], [-2.519, -8.812, -6.142], [-5.035, -8.814, -6.142], [-3.781, -1.259, -5.393], [-6.296, -6.296, -5.391], [-3.78, -6.297, -5.395], [-1.263, -1.258, -5.395], [-3.78, -3.78, -5.29], [-1.258, -3.775, -5.289], [-3.778, -8.813, -5.294], [-6.294, -8.813, -5.292], [-1.26, -2.508, -4.448], [-3.778, -5.047, -4.449], [-3.776, -2.511, -4.45], [-3.776, -0.01, -4.449], [-6.294, -5.044, -4.45], [-1.258, -0.006, -4.45], [-3.776, -7.549, -4.45], [-6.294, -7.546, -4.447], [-5.036, -10.071, -3.561], [-5.036, -7.553, -3.561], [-5.036, -5.036, -3.561], [-2.518, -10.071, -3.561], [-2.518, -7.553, -3.561], [-2.518, -5.036, -3.561], [-2.518, -2.518, -3.561], [-5.036, -2.518, -3.561], [-5.036, -8.812, -2.67], [-5.036, -6.294, -2.67], [-5.036, -3.777, -2.67], [-2.518, -8.812, -2.67], [-2.518, -6.294, -2.67], [-2.518, -3.777, -2.67], [-2.518, -1.259, -2.67], [-5.036, -1.259, -2.67], [-1.259, -1.259, -1.78], [-3.777, -8.812, -1.78], [-3.777, -6.294, -1.78], [-3.777, -1.259, -1.78], [-6.294, -8.812, -1.78], [-6.294, -6.294, -1.78], [-1.259, -3.777, -1.78], [-3.777, -3.777, -1.78], [-3.777, -10.071, -0.89], [-3.777, -7.553, -0.89], [-3.777, -5.036, -0.89], [-3.777, 0.0, -0.89], [-6.294, -7.553, -0.89], [-6.294, -5.036, -0.89], [-1.259, -2.518, -0.89], [-3.777, -2.518, -0.89], [-5.036, -2.518, 0.0], [-2.518, -10.071, 0.0], [-2.518, -7.553, 0.0], [-2.518, -2.518, 0.0], [-5.036, -10.071, 0.0], [-5.036, -7.553, 0.0], [-5.036, -5.036, 0.0], [-2.518, -5.036, 0.0], [-5.036, -1.259, 0.89], [-2.518, -8.812, 0.89], [-2.518, -6.294, 0.89], [-2.518, -1.259, 0.89], [-5.036, -8.812, 0.89], [-5.036, -6.294, 0.89], [-5.036, -3.777, 0.89], [-2.518, -3.777, 0.89], [-3.777, -3.777, 1.78], [-3.777, -1.259, 1.78], [-6.294, -8.812, 1.78], [-1.259, -3.777, 1.78], [-1.259, -1.259, 1.78], [-3.777, -8.812, 1.78], [-3.777, -6.294, 1.78], [-6.294, -6.294, 1.78], [-3.777, -2.518, 2.67], [-6.294, -10.071, 2.67], [-6.294, -7.553, 2.67], [-1.259, -2.518, 2.67], [-3.777, -10.071, 2.67], [-3.777, -7.553, 2.67], [-3.777, -5.036, 2.67], [-1.259, -5.036, 2.67], [-2.518, -5.036, 3.561], [-2.518, -2.518, 3.561], [-5.036, -10.071, 3.561], [-5.036, -5.036, 3.561], [-5.036, -2.518, 3.561], [-2.518, -10.071, 3.561], [-2.518, -7.553, 3.561], [-5.036, -7.553, 3.561], [-2.519, -1.246, 4.448], [-5.034, -8.826, 4.45], [-2.518, -3.79, 4.45], [-2.518, -8.826, 4.45], [-5.035, -3.79, 4.45], [-2.52, -6.281, 4.45], [-5.037, -1.245, 4.45], [-5.037, -6.281, 4.451], [-1.261, -1.246, 5.339], [-3.776, -3.79, 5.341], [-6.293, -8.823, 5.338], [-3.776, -8.825, 5.342], [-3.778, -6.282, 5.34], [-3.778, -1.246, 5.338], [-6.297, -6.281, 5.339], [-1.259, -3.788, 5.341], [-3.776, -7.553, 6.178], [-6.294, -7.553, 6.176], [-3.778, -2.518, 6.174], [-1.259, -2.516, 6.176], [-6.293, -10.069, 6.284], [-1.254, -0.0, 6.288], [-3.771, -5.036, 6.287], [-1.255, -5.035, 6.286], [-2.516, -7.553, 7.027], [-2.52, -2.518, 7.023], [-5.036, -7.553, 7.025], [-5.035, -2.518, 7.024], [-2.516, 0.001, 7.212], [0.004, -0.0, 7.215], [-5.031, -5.034, 7.213], [-2.512, -5.036, 7.214], [-5.034, -8.72, 8.02], [-2.516, -3.686, 8.018], [-2.516, -1.35, 8.019], [-5.031, -6.385, 8.02], [-2.514, -6.386, 8.023], [-2.514, -8.721, 8.023], [-5.037, -1.351, 8.02], [-5.032, -3.685, 8.022], [-3.776, -1.707, 8.827], [-3.773, -6.743, 8.83], [-3.776, -8.36, 8.829], [-6.288, -6.742, 8.83], [-1.258, -3.328, 8.83], [-6.291, -8.362, 8.831], [-1.258, -1.709, 8.828], [-3.773, -3.326, 8.827], [-3.775, -1.282, 9.835], [-6.288, -6.316, 9.837], [-3.775, -8.784, 9.838], [-3.773, -6.327, 9.84], [-6.291, -8.784, 9.84], [-1.255, -3.749, 9.839], [-3.779, -3.752, 9.833], [-1.258, -1.288, 9.835], [-4.289, -4.268, 12.46], [-1.772, -0.903, 12.46], [-6.809, -7.619, 12.464], [-5.838, -5.63, 12.7], [-3.322, -8.984, 12.697], [-3.318, -2.268, 12.701], [-2.544, -4.204, 12.945], [-5.062, -0.846, 12.945], [-5.062, -7.561, 12.947], [-3.401, -6.239, 12.964], [-5.919, -9.593, 12.966], [-0.882, -2.882, 12.968], [-4.187, -4.177, 14.381], [-1.669, -0.821, 14.381], [-6.704, -7.535, 14.383], [-2.476, -2.898, 14.537], [-4.993, -6.255, 14.538], [-2.477, -9.613, 14.537], [-1.745, -4.885, 14.776], [-4.263, -8.243, 14.776], [-4.264, -1.528, 14.777], [-2.569, -8.369, 15.951], [-2.569, -1.654, 15.95], [-5.086, -5.011, 15.95], [-3.432, -6.314, 16.174], [-5.95, -9.67, 16.175], [-0.914, -2.956, 16.175], [-5.856, -6.953, 16.607], [-0.821, -0.239, 16.605], [-3.338, -3.596, 16.605], [-1.72, -4.928, 16.757], [-4.238, -8.285, 16.758], [-4.238, -1.571, 16.757], [-2.54, -8.318, 17.937], [-2.54, -1.605, 17.937], [-5.057, -4.961, 17.937], [-4.254, -7.032, 18.17], [-4.254, -0.319, 18.17], [-1.736, -3.676, 18.169], [-2.54, -5.744, 18.402], [-5.058, -9.101, 18.401], [-5.057, -2.388, 18.401], [-6.758, -9.14, 19.582], [-1.722, -2.426, 19.582], [-4.24, -5.783, 19.582], [-5.86, -7.117, 19.739], [-0.824, -0.404, 19.736], [-3.342, -3.76, 19.738], [-3.433, -7.75, 20.162], [-3.433, -1.035, 20.162], [-5.95, -4.393, 20.162], [-2.57, -5.698, 20.391], [-5.088, -9.054, 20.39], [-5.086, -2.342, 20.391]]}}], "notes_on_the_results": {"notes": ["at hole barriers under 0.59 eV the Fermi level is inside r²SCAN's own valence band, whose holes may hold the barrier up", "the search could add or remove atoms at the chemical potentials given, as if from a reservoir, and the interface energy includes what that gained; had the two crystals been their only source, with pure elements left over, the same cells would give 2.31 J/m², or less if those elements reacted in turn"]}, "run_times": ["structure search with the learned potential PET-MAD (251 atoms): 2,058 s on 16 vCPUs (AMD EPYC).", "r²SCAN relaxation in our DFT code (251 atoms): 1,055 s on 16 vCPUs (Intel Xeon).", "r²SCAN single point in our DFT code (251 atoms): 2,311 s on 16 vCPUs (Intel Xeon)."]}